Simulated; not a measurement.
{"formula": "CsInTe2", "space_group": "C2/c", "property": "relaxed structure and ground state", "method": {"name": "HSE06", "program": "VASP 6.6.1", "in_general": "The crystal is relaxed with density functional theory in VASP, a plane-wave PAW code, using HSE06, a hybrid functional with a quarter of exact exchange at short range, with spin. DFT starts from a learned potential's guess (PET-MAD or PET-OMat) where that lies near the starting structure, and from the starting structure too where the guess goes far. A few collinear magnetic orders are tried wherever a moment survives, and the relaxation keeps the starting symmetry unless such an order lowers it. All this is at 0 K, for perfectly ordered crystals, without zero-point energy, spin–orbit coupling, a Hubbard U or long-range dispersion forces. VASP gives the energies, forces and stresses, and our own optimiser moves the atoms and the cell, with the stress corrected for the finite cutoff."}, "values": {"volume_Å3_per_atom": 44.72, "density_g_per_cm3": 4.67, "formation_energy_eV_per_atom": -0.91, "magnetic_order": "none"}, "structure": {"cell": {"a": 12.624, "b": 12.391, "c": 18.487, "beta": 98.25}, "sites": [["Cs", "8f", 0.0435, 0.1849, 0.3999], ["Cs", "8f", 0.2187, 0.4289, 0.1121], ["In", "8f", 0.1036, 0.1898, 0.6662], ["In", "8f", 0.1409, 0.4419, 0.8313], ["Te", "4e", 0, 0.4157, 0.25], ["Te", "4e", 0, 0.951, 0.25], ["Te", "8f", 0.0413, 0.3156, 0.9269], ["Te", "8f", 0.2089, 0.0633, 0.5729], ["Te", "8f", 0.2414, 0.1823, 0.2539]], "relaxed_in": "HSE06", "starting_structure": "a measured one from the Crystallography Open Database", "before_relaxation": {"space_group": "C2/c", "cell": {"a": 12.355, "b": 12.362, "c": 18.105, "beta": 99.89}, "sites": [["Cs", "8f", 0.0361, 0.1874, 0.3966], ["Cs", "8f", 0.2154, 0.4372, 0.1108], ["In", "8f", 0.1031, 0.1877, 0.6654], ["In", "8f", 0.1458, 0.4369, 0.8336], ["Te", "4e", 0, 0.4222, 0.25], ["Te", "4e", 0, 0.9527, 0.25], ["Te", "8f", 0.0461, 0.3127, 0.9304], ["Te", "8f", 0.2049, 0.0614, 0.5698], ["Te", "8f", 0.235, 0.1878, 0.2507]]}}, "measured": ["Measured at an unlisted temperature: a = 12.355 Å, b = 12.362 Å, c = 18.105 Å and β = 99.89° (Lin et al., Inorganic Chemistry, 2013; COD 4336326). The relaxed volume is 5.1% larger. In the measured cell, the relaxed fractional coordinates put every atom within 0.12 Å of its measured place."], "notes_on_the_results": {"notes": ["Relaxed CsInTe₂: space group C2/c, 32 atoms in the primitive cell, 44.72 Å³ per atom, 4.67 g/cm³", "Neighbours: Cs1 has 8 Te at 3.87 to 4.51 Å and 2 Cs at 4.39 and 4.47 Å. Cs2 has 8 Te at 3.99 to 4.54 Å and 2 Cs at 4.39 and 4.47 Å. In1 and In2 have 4 Te at 2.77 to 2.83 Å [InTe₄ tetrahedron, angles 103 to 114°]. Te1, Te2 and Te5 have 2 In at 2.77 to 2.79 Å (101 to 103° apart) and 4 Cs at 3.93 to 4.25 Å. Te3 and Te4 have 2 In at 2.79 to 2.83 Å (104° apart) and 4 Cs at 3.87 to 4.54 Å.", "Formation energy: −0.910 eV per atom, from bcc Cs (space group Im-3m), tetragonal In (space group I4/mmm) and trigonal Te (space group P3_121).", "Magnetism: no moments.", "r²SCAN had relaxed the crystal to 44.46 Å³ per atom.", "Band gap (HSE06): no result, since the search for the band edges couldn't be completed."]}, "run_times": {"this_calculation": ["The learned potential PET-MAD, first guess at the structure, which DFT may not use (32 atoms): 13 s on 4 vCPUs (AMD EPYC).", "The learned potential PET-OMat, finite-difference Hessian to precondition DFT's relaxation, 4 runs (32 atoms): 10 to 18 s each on 4 vCPUs, summing to 50 s.", "Our DFT code, r²SCAN relaxation (32 atoms, 16 k-points, 8 steps): 62 s on 16 vCPUs (Intel Xeon).", "Our DFT code, r²SCAN relaxation (32 atoms, 1 k-point, 13 steps): 37 s on 4 vCPUs (AMD EPYC)."]}}